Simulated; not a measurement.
{"formula": "BaIr2Ge2", "space_group": "P2_1/c", "property": "Mössbauer parameters", "of": {"nucleus": "193Ir"}, "method": {"name": "r²SCAN", "program": "dft", "known_error": "These runs use's own PAW data, which differ from the ground state's."}, "notes": ["Spin–orbit coupling is left out, which can move the gradients at and beside Ir. In our tests it moved some heavy elements' by next to nothing, and Bi's in Bi₂Se₃ by over half."], "values": {"sites": {"Ir1": {"isomer_shift_mm_per_s": 0.16, "quadrupole_splitting_mm_per_s": 4.4, "Vzz_1e21_V_per_m2": 27.6, "asymmetry": 0.45, "Vzz_axis": "at 77° to its shortest bond (to Ge)"}, "Ir2": {"isomer_shift_mm_per_s": -0.38, "quadrupole_splitting_mm_per_s": 1.31, "Vzz_1e21_V_per_m2": 8.25, "asymmetry": 0.43, "Vzz_axis": "at 56° to its shortest bond (to Ge)"}}, "mean_isomer_shift_mm_per_s": -0.11}, "structure": {"cell": {"a": 8.206, "b": 6.735, "c": 7.96, "beta": 93.74}, "sites": [["Ba", "4e", 0.232, 0.1177, -0.0029], ["Ir", "4e", 0.1441, 0.6643, 0.168], ["Ir", "4e", 0.3751, 0.6035, 0.89], ["Ge", "4e", 0.0728, 0.5829, 0.8656], ["Ge", "4e", 0.4419, 0.6498, 0.1906]], "relaxed_in": "r²SCAN", "starting_structure": "a guess, made by putting other elements into another crystal's structure, and relaxing or resizing it with learned potentials"}, "ground_state": {"method": "r²SCAN", "program": "dft", "energy_above_hull_meV_per_atom": 0, "magnetic_order": "none"}, "notes_on_the_results": {"notes": ["The parameters are for atoms at rest. Velocities are for the γ ray of 73 keV. The splitting has the sign of eQVzz, for the ground level's tabulated quadrupole moment Q of +751 mb (Stone, IAEA, INDC(NDS)-0833, 2021). A site's number counts its element's sites in the structure's order.", "By Löwdin's projections in the DFT code, Ir1's d orbitals hold 8.16 electrons, and dxy + dx²−y² − (dxz + dyz)/2 − dz² is −0.32, with z along the axis of Vzz; Ir2's d orbitals hold 8.10 electrons, and dxy + dx²−y² − (dxz + dyz)/2 − dz² is −0.18, with z along the axis of Vzz. These counts move charge from anions to cations, so they compare only between sites with like neighbours, and to about 0.03 electron. A positive imbalance makes Vzz more positive, but uneven p orbitals, which aren't counted, often outweigh it.", "The isomer shift is against Ir metal, from the density at the nucleus by a straight line that is fitted to the measured shifts of 7 sites. So few sites make the known error itself unsure, and five of them are complex ions, which we calculated in salts of our own choice."]}, "run_times": {"this_property": ["r²SCAN single point with electric field gradients (20 atoms, 448 k-points): 36 s on 16 vCPUs (Intel Xeon).", "r²SCAN single point with electric field gradients on a coarser k-mesh as a check (20 atoms, 200 k-points): 2.4 min on 4 vCPUs (Intel Xeon).", "r²SCAN single point (20 atoms, 200 k-points): 47 s on 16 vCPUs (Intel Xeon).", "Together these used 32 vCPU-minutes."]}}